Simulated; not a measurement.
{"material": "amorphous SiO₂/largely crystalline HfO₂ with an oxide layer of Ti", "family": "dipole layers between amorphous silica and largely crystalline hafnia", "design": {"dopant": "Ti", "codopant": null, "share": 50}, "added_cations_1e14_per_cm2": {"Ti": 7.26}, "method": "Learned potentials made this structure. NEP89 quenched the two films, and PET-MAD relaxed them, and then, with every mass set to 25 u, melted the middle of the stack at 5000 K, held it at 3200 K for 4.5 ps, cooled it to 1400 K in 9 ps and then to 100 K, and relaxed it. r²SCAN at 500 eV (PAW, Γ point, dipole correction) then relaxed it for up to 12 steps, towards 0.12 eV/Å. Atoms tagged 0 stayed where the potentials put them, and those tagged 2 moved as one body. The undoped stacks' and crystalline oxides' values were calculated beforehand in the DFT code, with the same PAW files. A threshold shift is the vacuum step of a blank, which is the same stack with a layer of HfO₂, less this stack's.", "check_against_measurements": "This method missed its check: for six elements, differences between mean shifts were 0.32 V off, where 0.25 was allowed and predicting no change gives 0.44. That supports a large change's direction, and not its size. The other quantities are unchecked. Measured with Ti alone, in other stacks: about +0.25 V for 1 nm of its oxide (Maeng et al., Applied Physics Letters 96, 082905, 2010).", "limits": "There is no silicon channel, gate metal or fixed charge, and the layer was put at the interface by hand. The potentials have no explicit long-range electrostatics. PET-MAD's energies favour large dipoles more than r²SCAN's do, so it probably exaggerates differences between layers. The slab's free faces can set its gap. The melt's height is fixed by an assumed volume for each oxide, which the added thickness mostly repeats.", "note": "This is one small glass. Its step scatters from glass to glass by 0.6 to 1.2 V, depending on the layer, so only the mean of many is a prediction. A state's shares are as the DFT code divides it among the atoms, and another division would give other shares.", "zero_of_the_shifts": "The blank only adds HfO₂ to HfO₂, which should shift nothing, yet its vacuum step lies 0.26 ± 0.05 V from that of the stack with no layer, for an unknown cause. So the zero of these shifts is unsure by about that much, and those from the blank were mostly more negative than the measured ones. This layer's mean shift is negative from the blank and positive from the stack with no layer, so the calculation doesn't show which way it moves a threshold.", "threshold_shift_of_all_cells_V": {"mean": -0.029, "standard_error": 0.062, "cells": 127, "mean_from_the_stack_with_no_layer": 0.234}, "r2SCAN": {"vacuum_step_hafnia_less_silica_eV": -1.948, "slab_gap_eV": 3.511, "highest_filled_state_shares": {"Si": 0.0, "O": 0.94, "Hf": 0.06, "Ti": 0.0}, "lowest_empty_state_shares": {"Si": 0.0, "O": 0.19, "Hf": 0.03, "Ti": 0.77}, "threshold_shift_V": 0.404, "largest_force_left_eV_per_angstrom": 0.115, "dopants": {"Ti": {"effective_coordination_number": 4.34, "oxygen_bond_angstrom": 1.859, "share_of_its_oxygens_on_Si": 0.33, "share_of_its_oxygens_on_Hf": 0.6}}, "Si_O_Si_bridges": 40, "oxygens_on_one_Si": 16, "O_O_bonds": 0}, "structure_from_the_learned_potentials": {"cell_angstrom": [10.5, 10.5, 29.0], "elements": "Si O Si Si Si O O O O Si O O Si O O O O O Si O O Si O O Si Si O Si O Si O O O O Si O O Si O Si O O O Si Si O Si Si Si O Si O O O Si O O O O O O O O Si O O O O O Si O O Hf O Hf O O O O O O Hf O O O Hf Hf O Hf O O Hf Hf Hf O O Hf O Hf O O Hf Hf Hf O Hf O O O Hf O O Hf Hf Hf O O O O O O Hf O O Hf O O O O O O O O O O Hf O O Hf Hf O O O O Ti O Ti Ti O O Ti Ti O O O O O O Ti Ti O Ti O O O O O O", "tags": "000010011100010000011100110110011101101110000110110000111001101111001000221212122212212122222111211121122122221122122121122111222221111112111111111111111111111111111111", "positions_angstrom": [[8.664, 9.329, 6.321], [10.185, 8.838, 6.26], [7.684, 6.596, 6.174], [7.259, 2.282, 8.6], [8.737, 9.014, 11.154], [2.057, 10.131, 6.242], [5.978, 1.662, 7.806], [3.372, 5.45, 11.789], [5.061, 7.584, 11.96], [2.857, 2.414, 9.147], [9.453, 3.037, 5.327], [3.985, 9.291, 7.717], [4.941, 5.082, 6.347], [1.672, 9.86, 10.694], [10.035, 4.465, 7.576], [1.264, 8.725, 8.306], [8.048, 9.364, 7.841], [1.68, 3.224, 8.373], [7.469, 8.053, 8.64], [5.754, 10.208, 12.656], [3.698, 7.264, 9.723], [1.292, 0.891, 11.123], [6.226, 5.941, 5.831], [8.746, 0.332, 5.71], [5.351, 4.4, 9.249], [4.374, 6.457, 11.012], [8.416, 2.32, 7.484], [8.88, 1.423, 11.081], [4.198, 3.269, 9.423], [5.539, 1.998, 6.26], [4.389, 0.881, 5.99], [0.823, 5.18, 12.446], [9.115, 5.556, 11.771], [7.776, 1.54, 9.909], [3.386, 0.126, 7.031], [2.41, 1.931, 10.62], [0.38, 4.855, 9.968], [2.026, 5.938, 6.194], [9.823, 9.226, 9.972], [4.681, 9.185, 11.954], [6.813, 3.758, 9.058], [6.88, 1.986, 5.338], [7.811, 8.13, 5.573], [4.512, 8.522, 9.018], [0.859, 4.606, 8.49], [10.376, 1.322, 10.458], [0.216, 6.197, 16.535], [1.22, 8.806, 6.684], [0.092, 5.888, 11.164], [5.503, 5.436, 10.46], [9.922, 4.499, 5.947], [8.8, 5.603, 5.552], [1.813, 5.718, 7.795], [5.887, 7.891, 8.5], [7.251, 8.831, 18.889], [2.786, 2.522, 16.952], [4.898, 10.204, 15.23], [4.932, 5.23, 7.951], [3.539, 5.602, 5.729], [0.778, 7.274, 10.646], [0.447, 3.602, 14.297], [0.9, 5.006, 5.431], [4.619, 9.546, 10.335], [0.838, 8.721, 9.873], [7.636, 8.211, 10.256], [9.22, 8.168, 12.433], [4.967, 3.49, 6.036], [1.839, 7.519, 5.941], [8.445, 0.002, 11.764], [8.409, 1.913, 5.913], [7.998, 6.759, 7.788], [3.024, 1.074, 8.275], [6.189, 5.216, 22.147], [7.3, 3.466, 21.857], [9.886, 3.499, 19.536], [10.022, 10.464, 21.659], [9.79, 9.283, 15.07], [7.631, 1.717, 23.671], [8.597, 1.823, 19.488], [4.822, 1.714, 23.623], [10.021, 3.459, 21.655], [3.524, 10.463, 23.246], [0.188, 7.301, 17.789], [2.052, 10.463, 21.854], [7.302, 10.468, 21.857], [4.345, 3.181, 15.912], [0.937, 1.713, 22.136], [5.692, 2.271, 14.724], [0.939, 8.714, 22.138], [2.38, 8.714, 23.668], [2.379, 1.716, 23.662], [8.776, 3.464, 23.244], [0.938, 5.212, 22.137], [6.907, 1.588, 18.249], [8.596, 8.396, 19.693], [5.513, 3.039, 17.735], [6.189, 8.718, 22.145], [1.699, 5.594, 16.508], [4.353, 6.722, 19.598], [8.644, 5.074, 19.49], [4.773, 10.466, 21.663], [4.321, 0.022, 19.528], [9.786, 6.642, 19.59], [8.776, 10.466, 23.246], [7.633, 5.215, 23.673], [9.315, 0.21, 16.299], [10.074, 1.714, 23.615], [4.823, 5.215, 23.621], [2.051, 6.964, 21.855], [6.186, 1.717, 22.146], [3.292, 1.959, 19.534], [2.133, 8.496, 16.07], [3.525, 6.963, 23.247], [3.522, 3.464, 23.246], [9.771, 10.467, 19.592], [10.019, 6.962, 21.655], [4.822, 8.713, 23.618], [0.671, 8.807, 19.934], [2.38, 5.213, 23.667], [0.328, 2.875, 17.843], [3.336, 5.074, 19.522], [8.778, 6.964, 23.246], [7.632, 8.72, 23.672], [0.657, 1.573, 19.998], [4.633, 3.588, 19.566], [2.714, 10.498, 18.153], [4.771, 6.964, 21.662], [10.074, 5.212, 23.612], [4.771, 3.464, 21.663], [2.052, 3.465, 21.85], [10.074, 8.709, 23.614], [6.042, 8.908, 19.979], [8.039, 10.181, 18.201], [7.445, 7.656, 14.8], [5.874, 1.738, 20.03], [6.202, 8.642, 15.921], [2.504, 0.542, 14.996], [7.301, 6.967, 21.862], [1.934, 8.65, 18.194], [9.652, 3.375, 15.954], [3.418, 8.671, 19.764], [5.563, 0.094, 17.968], [9.658, 5.067, 17.006], [3.438, 7.211, 17.839], [9.508, 4.151, 13.026], [0.011, 1.493, 15.427], [1.565, 1.892, 14.31], [9.145, 7.859, 14.243], [3.372, 9.25, 12.961], [4.444, 5.108, 16.092], [1.866, 1.711, 18.275], [3.27, 6.481, 16.054], [8.914, 2.636, 12.148], [8.278, 2.053, 16.729], [0.194, 10.422, 17.808], [6.72, 7.888, 17.703], [0.632, 5.186, 20.041], [5.816, 5.285, 19.988], [2.459, 4.918, 13.274], [3.209, 9.343, 14.811], [3.02, 3.273, 14.194], [6.101, 0.609, 14.244], [10.232, 6.64, 15.049], [4.513, 7.832, 15.355], [8.485, 4.134, 14.463], [7.388, 10.36, 15.363], [1.186, 1.161, 12.718], [2.696, 6.316, 14.231]]}, "structure_after_r2SCAN": {"cell_angstrom": [10.5, 10.5, 29.0], "elements": "Si O Si Si Si O O O O Si O O Si O O O O O Si O O Si O O Si Si O Si O Si O O O O Si O O Si O Si O O O Si Si O Si Si Si O Si O O O Si O O O O O O O O Si O O O O O Si O O Hf O Hf O O O O O O Hf O O O Hf Hf O Hf O O Hf Hf Hf O O Hf O Hf O O Hf Hf Hf O Hf O O O Hf O O Hf Hf Hf O O O O O O Hf O O Hf O O O O O O O O O O Hf O O Hf Hf O O O O Ti O Ti Ti O O Ti Ti O O O O O O Ti Ti O Ti O O O O O O", "tags": "000010011100010000011100110110011101101110000110110000111001101111001000221212122212212122222111211121122122221122122121122111222221111112111111111111111111111111111111", "positions_angstrom": [[8.664, 9.329, 6.321], [10.185, 8.838, 6.26], [7.684, 6.596, 6.174], [7.259, 2.282, 8.6], [8.738, 9.029, 11.127], [2.057, 10.131, 6.242], [5.978, 1.662, 7.806], [3.27, 5.433, 11.682], [4.989, 7.562, 11.946], [2.86, 2.417, 9.138], [9.453, 3.037, 5.327], [3.985, 9.291, 7.717], [4.941, 5.082, 6.347], [1.658, 9.878, 10.664], [10.035, 4.465, 7.576], [1.264, 8.725, 8.306], [8.048, 9.364, 7.841], [1.68, 3.224, 8.373], [7.469, 8.053, 8.64], [5.773, 10.164, 12.588], [3.677, 7.266, 9.69], [1.275, 0.906, 11.081], [6.226, 5.941, 5.831], [8.746, 0.332, 5.71], [5.351, 4.395, 9.245], [4.324, 6.443, 10.974], [8.416, 2.32, 7.484], [8.867, 1.425, 11.067], [4.208, 3.255, 9.413], [5.539, 1.998, 6.26], [4.389, 0.881, 5.99], [0.73, 5.295, 12.465], [9.052, 5.562, 11.659], [7.753, 1.517, 9.905], [3.386, 0.126, 7.031], [2.403, 1.948, 10.614], [0.415, 4.855, 9.98], [2.026, 5.938, 6.194], [9.806, 9.259, 9.935], [4.659, 9.172, 11.915], [6.818, 3.759, 9.064], [6.88, 1.986, 5.338], [7.811, 8.13, 5.573], [4.512, 8.522, 9.018], [0.859, 4.606, 8.49], [10.357, 1.35, 10.431], [0.246, 6.186, 16.435], [1.22, 8.806, 6.684], [0.053, 5.928, 11.121], [5.473, 5.425, 10.468], [9.922, 4.499, 5.947], [8.8, 5.603, 5.552], [1.813, 5.718, 7.795], [5.887, 7.891, 8.5], [7.256, 8.819, 18.745], [2.791, 2.542, 16.825], [4.897, 10.246, 15.13], [4.932, 5.23, 7.951], [3.539, 5.602, 5.729], [0.754, 7.3, 10.61], [0.412, 3.615, 14.201], [0.9, 5.006, 5.431], [4.607, 9.548, 10.313], [0.818, 8.745, 9.851], [7.631, 8.217, 10.256], [9.264, 8.153, 12.366], [4.967, 3.49, 6.036], [1.839, 7.519, 5.941], [8.464, 0.004, 11.772], [8.409, 1.913, 5.913], [7.998, 6.759, 7.788], [3.024, 1.074, 8.275], [6.173, 5.208, 21.989], [7.284, 3.458, 21.698], [9.868, 3.493, 19.383], [10.006, 10.456, 21.501], [9.785, 9.264, 14.984], [7.615, 1.709, 23.512], [8.587, 1.824, 19.335], [4.806, 1.706, 23.464], [10.005, 3.451, 21.497], [3.508, 10.455, 23.087], [0.209, 7.305, 17.663], [2.036, 10.455, 21.695], [7.286, 10.46, 21.699], [4.336, 3.205, 15.762], [0.921, 1.705, 21.978], [5.668, 2.303, 14.559], [0.923, 8.706, 21.98], [2.364, 8.706, 23.51], [2.364, 1.708, 23.504], [8.76, 3.456, 23.085], [0.923, 5.204, 21.979], [6.889, 1.586, 18.096], [8.594, 8.379, 19.549], [5.489, 3.028, 17.581], [6.174, 8.71, 21.987], [1.732, 5.596, 16.385], [4.38, 6.729, 19.431], [8.618, 5.06, 19.367], [4.757, 10.458, 21.504], [4.314, 0.029, 19.375], [9.766, 6.617, 19.435], [8.76, 10.458, 23.087], [7.617, 5.207, 23.515], [9.307, 0.21, 16.168], [10.058, 1.706, 23.457], [4.807, 5.207, 23.463], [2.035, 6.956, 21.697], [6.17, 1.709, 21.988], [3.281, 1.959, 19.396], [2.116, 8.524, 15.954], [3.509, 6.955, 23.089], [3.506, 3.456, 23.088], [9.768, 10.462, 19.443], [10.003, 6.954, 21.497], [4.807, 8.705, 23.46], [0.672, 8.82, 19.79], [2.364, 5.205, 23.509], [0.315, 2.849, 17.694], [3.34, 5.092, 19.338], [8.763, 6.956, 23.088], [7.617, 8.712, 23.514], [0.65, 1.571, 19.848], [4.608, 3.589, 19.408], [2.715, 10.498, 18.011], [4.756, 6.956, 21.504], [10.058, 5.204, 23.454], [4.756, 3.456, 21.505], [2.036, 3.457, 21.692], [10.059, 8.701, 23.456], [6.043, 8.9, 19.828], [8.033, 10.176, 18.073], [7.427, 7.662, 14.685], [5.86, 1.729, 19.873], [6.201, 8.666, 15.798], [2.522, 0.598, 14.932], [7.285, 6.959, 21.704], [1.942, 8.65, 18.065], [9.631, 3.388, 15.837], [3.425, 8.67, 19.623], [5.557, 0.079, 17.813], [9.7, 5.056, 16.941], [3.462, 7.228, 17.684], [9.455, 4.193, 12.941], [-0.017, 1.497, 15.304], [1.545, 1.916, 14.235], [9.139, 7.836, 14.165], [3.344, 9.305, 12.89], [4.485, 5.124, 15.95], [1.856, 1.707, 18.126], [3.303, 6.484, 15.912], [8.862, 2.634, 12.135], [8.254, 2.062, 16.592], [0.188, 10.438, 17.667], [6.722, 7.876, 17.561], [0.615, 5.176, 19.878], [5.811, 5.268, 19.827], [2.4, 4.941, 13.198], [3.2, 9.387, 14.734], [2.976, 3.303, 14.097], [6.104, 0.634, 14.13], [10.232, 6.617, 14.961], [4.506, 7.873, 15.239], [8.463, 4.213, 14.395], [7.382, 10.375, 15.248], [1.153, 1.136, 12.678], [2.71, 6.36, 14.105]]}, "run_times": ["melt and quench of 2 cells with the learned potential PET-MAD, 64 runs (168 atoms): 2,288 to 5,323 s each on 4 vCPUs (AMD EPYC, Intel Xeon).", "r²SCAN relaxation, 128 runs (168 atoms): 71 to 881 s each on 16 vCPUs (AMD EPYC, Intel Xeon).", "HSE06 single point, 4 runs (168 atoms): 429 to 846 s each on 16 vCPUs (AMD EPYC, Intel Xeon)."]}